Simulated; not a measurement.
{"step": "CH2C(O)CC(C)O* + O* → CHC(O)CC(C)O* + OH*", "face": "Mo(321)", "about": "Part of a network of reactions for the thermal atomic layer deposition of Mo on itself. The slab was cut from the crystal at rev-vdW-DF2's lattice (a = 3.149 Å), and is 8.2 Å thick, with its lowest 45% of atoms held. It has narrow (110) terraces, between close-packed steps. In rev-vdW-DF2's tests of this slab with Cl, CO and an adatom, a finer k-mesh than the energies' moved an energy of adsorption by up to 0.02 eV (0.9%), a wider cell (where the site was the same) by 0.010 eV (0.5%), and more held layers by 0.007 eV (0.4%), where the percentages are of those energies' mean size.", "method": "Plane-wave PAW DFT in our DFT code. rev-vdW-DF2 made the structures and vibrations, from starts that learned potentials proposed, and r²SCAN+rVV10, optB88-vdW and RPBE are single points on those structures. optB88-vdW is close kin to rev-vdW-DF2, so their agreement shows little, and RPBE has no dispersion, so it binds large fragments too weakly. A star marks what is adsorbed. Each fragment is alone in its cell on a clean face, where a film that grows is crowded and rough. Energies are electronic, with no zero-point energy unless they say so. The slab is Mo66, with its lowest 30 atoms held, in a cell of 1.11 nm² by 25 Å, with a dipole correction. Its k-mesh is 2×2 shifted for structures and 3×3 for energies, which are extrapolated from a Gaussian smearing of 0.2 eV. Each energy had a search for lower electronic states. rev-vdW-DF2's also tested for a magnet, and the other methods have spin only where it found one. Wavenumbers are with the slab held still, so by the reduced mass the stretch of a bond to one of its atoms is too low, by up to about half where that atom is much the lighter. Reactants and products are each at their lowest found, and apart, from runs that aren't among those timed here. Atoms count as bonded within 1.22 times the sum of their covalent radii plus 0.1 Å, and hollows of different stacking aren't told apart.", "search": "The learned potential PET-MAD began 18 scans and 40 guesses with the bonds half made, and refined the lowest, which it also tried at 24 other places. Another learned potential climbed from 32 copies of the lowest tops. DFT tried 2 of the lowest paths, and a lower one may exist. Moves between sites and conformers are taken to be faster than the step. One calculator jumped between all these structures, which is the likely cause of any warning on its trajectory's energy.", "known_errors": ["Against 15 barriers of small molecules on Ru, Rh, Ir and NiAl, derived from measurements (three are those of functionals that match molecular beams, one of them RPBE), the mean absolute error was 0.41 eV (46% of the mean size) in rev-vdW-DF2, 0.50 (55%) in r²SCAN+rVV10, 0.35 (39%) in optB88-vdW and 0.16 (18%) in RPBE. On average rev-vdW-DF2 put the 7 from the gas 0.56 eV (77%) too low, the 5 splittings on the surface 0.29 eV (31%) too low and the 3 recombinations 0.28 eV (22%) too high. In rev-vdW-DF2, 29 differences between them of over 0.2 eV (0.87 on average) were 58% off, and 86% had the right sign. So rev-vdW-DF2 missed our pass mark (0.2 eV and 25%, with differences under 50% off and 85% right in sign). RPBE met it. Trends between faces are barely tested. No measured case had a halogen, a precursor or a large ligand, or was on Mo or a silicide.", "A random 162 steps were searched again on PET-MAD alone, about three times as hard and from another seed. In rev-vdW-DF2 its top was over 0.1 eV lower (about 14% of a typical barrier) in 24, and that much higher in 11. Only 10 of the lower ones were converged saddles that lead to the products, and those were at most 0.5 eV lower.", "As a test of the program alone, VASP made r²SCAN+rVV10 single points on the same structures for 1099 steps of smaller fragments without spin. Its barriers differed from our DFT code's by a mean 0.004 eV (0.6% of their mean size), and by at most 0.03."], "outcome": "The top is a saddle that was converged on DFT's forces, with a negative curvature along its mode. DFT relaxations from its two sides gave the structures before and after it. Those could stop at 0.05 eV/Å, so either may be a shelf and no true minimum.", "top_above_the_reactants_eV": {"rev-vdW-DF2": 1.16, "r²SCAN+rVV10": 1.22, "optB88-vdW": 1.2, "RPBE": 1.17, "range": "0.06 eV, 5% of their mean size (0.06 eV without RPBE)"}, "reaction_energy_eV": {"rev-vdW-DF2": 0.2, "r²SCAN+rVV10": 0.2, "optB88-vdW": 0.18, "RPBE": 0.04, "range": "0.16 eV, 103% of their mean size (0.02 eV without RPBE)", "signs": "agree"}, "rates": {"about": "By transition-state theory, at kT/h over the highest in free energy of the top and the two sides, with no tunnelling, diffusion or count of equivalent paths. Where two fragments meet, a constant is per site, and is to be multiplied by both coverages. The adsorbate's atoms vibrate harmonically on a rigid slab, with imaginary modes and those under 50 cm⁻¹ raised to that, which understates the entropy of what is loosely bound.", "°C": [200, 300, 400], "forward": {"rev-vdW-DF2_zero_point_change_to_the_top_eV": -0.11, "rev-vdW-DF2_prefactor_over_the_top_at_300_°C_per_s": "8.0e+12", "log10_rate_constant_per_s": {"rev-vdW-DF2": [1.7, 3.7, 5.1], "r²SCAN+rVV10": [1.0, 3.1, 4.6], "optB88-vdW": [1.3, 3.3, 4.8], "RPBE": [1.6, 3.6, 5.0], "range": [0.7, 0.6, 0.5], "range_without_RPBE": [0.7, 0.6, 0.5]}}, "backward": {"rev-vdW-DF2_zero_point_change_to_the_top_eV": -0.11, "rev-vdW-DF2_prefactor_over_the_top_at_300_°C_per_s": "3.5e+12", "log10_rate_constant_per_s": {"rev-vdW-DF2": [3.5, 5.1, 6.2], "r²SCAN+rVV10": [2.8, 4.5, 5.7], "optB88-vdW": [2.9, 4.6, 5.8], "RPBE": [1.7, 3.6, 5.0], "range": [1.8, 1.5, 1.2], "range_without_RPBE": [0.7, 0.6, 0.5]}}}, "in_rev-vdW-DF2": {"apart": {"CH2C(O)CC(C)O*": "C to 4 Mo; C to 3 Mo; O to 2 Mo (×2); C to 2 Mo (×2); C to 1 Mo; H to 1 Mo", "O*": "O to 3 Mo", "CHC(O)CC(C)O*": "C to 4 Mo; C to 3 Mo; O to 2 Mo (×2); C to 2 Mo (×3)", "OH*": "O to 2 Mo"}, "along_the_path": {"before": {"eV_against_the_top_on_the_structures_mesh": -0.85, "parting_C6–H7_Å": 1.12, "forming_H7–O10_Å": 2.11, "bonded": "C to 4 Mo; C to 3 Mo; O to 2 Mo (×2); C to 2 Mo (×3); H to 1 Mo; O to 3 Mo"}, "top": {"eV_against_the_top_on_the_structures_mesh": 0.0, "parting_C6–H7_Å": 1.54, "forming_H7–O10_Å": 1.26, "bonded": "C to 4 Mo; C to 3 Mo; O to 2 Mo (×2); C to 2 Mo (×2); C to 1 Mo; H to 1 Mo; O to 3 Mo"}, "after": {"eV_against_the_top_on_the_structures_mesh": -1.01, "parting_C6–H7_Å": 3.96, "forming_H7–O10_Å": 0.97, "bonded": "C to 4 Mo; C to 3 Mo; O to 2 Mo (×3); C to 2 Mo (×2); C to 1 Mo"}}, "at_the_top": {"bonds_to_the_slab_Å": {"C1–Mo(s)": [2.12, 2.15, 2.22, 2.35], "C2–Mo(s)": [2.33, 2.56, 2.6], "O3–Mo(s)": [2.14, 2.15], "C4–Mo(s)": [2.17, 2.38], "C5–Mo(s)": [2.45], "C6–Mo(s)": [2.2, 2.5], "H7–Mo(s)": [2.01], "O9–Mo(s)": [2.18, 2.18], "O10–Mo(s)": [2.09, 2.14, 2.27]}, "own_bonds_Å": {"C1–C2": 1.44, "C2–O3": 1.4, "C2–C4": 1.44, "C4–C5": 1.47, "C5–C6": 1.41, "C5–O9": 1.39, "H7–O10": 1.26}, "bader_charge_e": -3.85, "bader_charges_e": {"C1": -0.87, "C2": 0.35, "O3": -1.05, "C4": -0.42, "C5": 0.38, "C6": -0.47, "O9": -1.08, "O10": -1.12}, "work_function_eV": {"clean": 4.45, "with_it": 4.71}, "d_band_centre_of_the_bonded_atoms_when_clean_eV": -0.19, "largest_move_of_a_slab_atom_Å": 0.18, "wavenumbers_cm-1": "1530i 216 223 284 312 321 343 356 364 385 403 423 447 460 500 553 595 635 729 798 829 887 998 1094 1132 1198 1251 1326 1430 2966", "structure_Å": "C1 0.00 0.00 0.14; C2 -1.15 0.49 0.86; O3 -1.93 -0.47 1.50; C4 -1.59 1.84 0.61; C5 -2.91 2.33 1.03; C6 -3.23 3.70 0.89; H7 -2.12 4.69 1.27; H8 -4.17 3.99 1.38; O9 -3.88 1.47 1.53; O10 -1.29 5.63 1.16; Mo(s) -1.39 0.68 -1.45; Mo(s) 0.66 -1.26 -1.48; Mo(s) 1.55 1.20 -0.68; Mo(s) -1.32 -1.94 0.06; Mo(s) -3.55 -0.16 0.13; Mo(s) -0.41 3.10 -0.70; Mo(s) -3.40 2.61 -1.36; Mo(s) -2.45 5.02 -0.69; Mo(s) -5.51 1.68 0.10; Mo(s) -1.52 7.39 0.06; Mo(s) 0.52 5.36 0.04"}}, "run_times": ["a search for a fragment's poses with the learned potential PET-MAD (75 atoms): 1,038 s on 16 vCPUs (Intel Xeon).", "a search for a step's saddles with the learned potential PET-MAD (76 atoms): 926 s on 16 vCPUs (Intel Xeon).", "rev-vdW-DF2 search for a saddle and its ends in our DFT code, with the learned potential PET-MAD choosing the steps (76 atoms): 1,541 s on 16 vCPUs (Intel Xeon).", "rev-vdW-DF2 relaxation of a slab in our DFT code (66 atoms): 29 s on 16 vCPUs (AMD EPYC).", "rev-vdW-DF2 single point on a slab in our DFT code, with a search for lower electronic states, 3 runs (66 to 76 atoms): 16 to 461 s each on 16 vCPUs (AMD EPYC).", "r²SCAN+rVV10 single point on a slab in our DFT code, with a search for lower electronic states, 2 runs (66 to 76 atoms): 117 to 300 s each on 16 vCPUs (AMD EPYC, Intel Xeon).", "optB88-vdW single point on a slab in our DFT code, with a search for lower electronic states, 2 runs (66 to 76 atoms): 36 to 225 s each on 16 vCPUs (AMD EPYC, Intel Xeon).", "RPBE single point on a slab in our DFT code, with a search for lower electronic states, 2 runs (66 to 76 atoms): 34 to 53 s each on 16 vCPUs (AMD EPYC).", "searches for saddles and their ends with a learned potential, and not DFT (76 atoms): 23 s on one shared H100.", "rev-vdW-DF2 force constants of an adsorbate by finite differences in our DFT code, 2 runs (76 atoms): 454 to 674 s each on 16 vCPUs (AMD EPYC)."]}